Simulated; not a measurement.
{"formula": "BaMnGaF7", "space_group": "C2/c", "property": "lattice thermal conductivity", "of": {"temperature_K": 600}, "method": {"name": "the phonons' Boltzmann equation with three-phonon, four-phonon and isotope scattering but none by spins, and wave-like tunnelling between branches, on forces from r²SCAN+U", "program": "The DFT code, phono3py 4.13 and FourPhonon 1.3, with our own scripts for the force constants", "known_error": "In our tests near 300 K, some in PBEsol, crystals that were too anharmonic for this method or had imaginary modes came out at 0.3 to 4 times the measured value."}, "notes": ["The forces are those of the ferrimagnetic state that was calculated, at 0 K. Heat that the spins carry is left out, and so is their scattering of phonons. That scattering would lower the lattice's part, above all where the spins are disordered. In our test at 300 K, MnF₂, MnO and MnTe, and NiO and Fe₂O₃ with a U, came out at 0.7 to 1.4 times their measured conductivities, but Cr₂O₃ at 3.4 times.", "An element's sites are numbered in the order in which the structure lists them.", "Wavevectors q are in the reciprocal axes of the conventional cell.", "The remaining notes are on the crystal's structure and ground state.", "In our tests on five chlorides and bromides, the gap in r²SCAN with a U was up to 1.5 eV too narrow. We have tested no fluoride, whose gap may be several eV too narrow.", "r²SCAN+U can choose the wrong magnetic order, or give one to a crystal that really has none."], "caution": "Some of these results are doubtful; see the notes after them.", "values": {"conductivity_W_per_m_K": null}, "structure": {"cell": {"a": 13.787, "b": 5.285, "c": 14.646, "beta": 91.2}, "sites": [["Ba", "8f", 0.1901, 0.4554, 0.1212], ["Mn", "4a", 0, 0, 0], ["Mn", "4e", 0, 0.9547, 0.25], ["Ga", "8f", 0.1192, 0.4955, 0.8744], ["F", "8f", 0.0059, 0.3892, 0.6586], ["F", "8f", 0.0572, 0.0847, 0.1286], ["F", "8f", 0.0815, 0.3312, 0.4807], ["F", "8f", 0.1201, 0.2209, 0.2976], ["F", "8f", 0.1291, 0.1989, 0.9527], ["F", "8f", 0.1643, 0.2855, 0.7777], ["F", "8f", 0.2483, 0.443, 0.4114]], "relaxed_in": "r²SCAN+U (U = 1.7 eV on Mn)", "starting_structure": "a measured one from the Crystallography Open Database"}, "ground_state": {"method": "r²SCAN+U", "program": "dft", "energy_above_hull_meV_per_atom": 0, "magnetic_order": "ferrimagnetic"}, "notes_on_the_results": {"notes": ["The conductivity isn't settled, since at 600 K the calculated widths of its phonons are on average 16.9% of their frequencies, counting none as over 100%, and we trust this perturbation theory only up to 8%. Without four-phonon scattering, whose calculated rates are unsure once they are so high, the mean width would be 9.9%. The fitted force constants give no imaginary phonon.", "The solution itself came to 0.80 W/(m K), as a mean over directions. That and the figures below may be far off, and count as no values. In our tests, crystals that were too anharmonic mostly came out at 0.4 to 0.9 times their measured conductivities, but CuI at 4 times. The force constants were fitted to the forces in 70 randomly displaced supercells, with Born charges found by perturbation theory with PBEsol+U, on the crystal as relaxed in that, with a U of 3.9 eV on Mn.", "By direction, the solution came to 0.69 W/(m K) along a, 0.83 along b and 0.87 along c.", "The heat capacity is 2.98 MJ/(m³ K). In displacements as large as classical thermal motion's, the cubic forces are 28% of the harmonic ones. The strongest bonds set that figure, which says little of a loosely held atom. Over all the modes, most of which carry little heat, the phonons' widths are on average 16.9% of their frequencies, and would be 9.9% without four-phonon scattering. Four-phonon collisions make 37% of the scattering of those that carry the heat.", "Half of the heat is carried by phonons below 43 cm⁻¹, and nine tenths below 342, in a spectrum that reaches 561 and whose widest gap runs from 436 to 468. Half is carried by free paths of over 1.5 nm, in modes that hold 0.40% of the heat capacity. Half is carried by phonons that are faster than 1.9 km/s, and half by those that live longer than 0.79 ps. These medians follow whichever modes still carry the heat, so more scattering can raise them.", "By frequency, in steps of 50 cm⁻¹ from zero, the shares of the heat are 57, 14, 7, 4, 3, 2, 4, 3 and 2%, with 5% above 450. By branch, counted from the lowest at each wavevector, the first 6 carry 10, 27, 4, 8, 11 and 2%, and the other 114 together 38%.", "These are the 8 modes with the largest shares of the heat on this mesh of 126 wavevectors, each with its number of equivalent wavevectors, its frequency, speed and lifetime, and their joint share: branch 5 at q = (0, 0, 1/3), ×2, 38 cm⁻¹, 4.5 km/s, 2.6 ps, 7.7%; branch 2 at q = (0, 0, 1/3), ×2, 18 cm⁻¹, 2.4 km/s, 8.0 ps, 6.8%; branch 2 at q = (1/3, 0, 0), ×2, 19 cm⁻¹, 2.5 km/s, 6.2 ps, 5.7%; branch 4 at q = (0, 1/7, 0), ×2, 43 cm⁻¹, 4.5 km/s, 1.2 ps, 4.2%; branch 2 at q = (0, 1/7, 0), ×2, 23 cm⁻¹, 2.4 km/s, 4.1 ps, 4.0%; branch 2 at q = (0, 1/7, 1/3), ×4, 32 cm⁻¹, 2.5 km/s, 2.1 ps, 3.5%; branch 1 at q = (0, 0, 1/3), ×2, 17 cm⁻¹, 2.3 km/s, 4.5 ps, 3.5%; branch 2 at q = (1/3, 1/7, 1/3), ×4, 39 cm⁻¹, 2.4 km/s, 1.3 ps, 1.7%. The modes nearest Γ also stand for the longer waves that the mesh misses, so their shares, and those of the lowest frequencies, depend on the mesh. The four-phonon rates are sampled at random, so the lifetime and share of a mode that is scattered mostly that way can be far off.", "It would be 18% higher without four-phonon scattering, the same with one isotope of each element, and the same by relaxation times, which treat every collision as resisting the flow. Tunnelling between modes gives 81% of it, or 0.65 W/(m K), which is left out of the shares of the heat above. Our own correction for the longest sound waves, which phono3py's mesh samples poorly, gives 4% of the conductivity. In grains of 100 nm, whose walls scatter every phonon, it is 0.79 W/(m K), or 99% as much. That includes 0.65 W/(m K) of tunnelling, which was calculated again with the walls' scattering added to the modes' widths. Of the heat in those grains, tunnelling aside, half is carried below 43 cm⁻¹ and nine tenths below 348, and the lowest three branches carry 39%. With tunnelling, the conductivity within such a grain is 0.69 W/(m K) along a, 0.82 along b and 0.86 along c. Tunnelling isn't calculated again for the mean values without four-phonon scattering and with one isotope of each element, but is held at 0.65 W/(m K).", "By the fitted force constants, the lowest optical mode at Γ is 35 cm⁻¹, with 50% of its kinetic energy on F (14% on F6 and 13% on F7), 23% on Ba, 17% on Ga and 11% on Mn; and the lowest mode of the waves that double the cell, at q = (0, 0, 1/2), is 25 cm⁻¹, with 35% of its kinetic energy on F, 32% on Ba, 18% on Ga and 15% on Mn. Under 40 cm⁻¹ the fit can be off by tens of cm⁻¹, and can hide a weak instability. A mode can be low because its atoms are heavy, so these shares needn't show which atom is held most loosely.", "At 600 K its phonons are strongly damped. Heat then also shifts their frequencies, which is left out, and can change the value by a third or more.", "A separate calculation of its harmonic spectrum, by frozen waves, found no imaginary mode at its own wavevectors.", "The remaining notes are on the crystal's structure and ground state.", "Its opposed Mn moments are equal, as in an antiferromagnet, and it counts as ferrimagnetic only because no symmetry relates their sites."]}, "run_times": {"this_property": ["Drawing of randomly displaced supercells: 4 s on 4 vCPUs (Intel Xeon).", "r²SCAN+U single point, 74 runs (spin-polarised): from 19 s (120 atoms, 2 k-points) to 2.9 min (200 atoms, 6 k-points) on 16 vCPUs, summing to 65 min.", "PBEsol+U single point, 2 runs (40 atoms, spin-polarised): 18 s (24 k-points) and 32 s (80 k-points) on 16 vCPUs (AMD EPYC).", "PBEsol+U relaxation (40 atoms, 24 k-points, spin-polarised, 5 steps): 15 s on 16 vCPUs (AMD EPYC).", "PBEsol+U single point with band energies, 2 runs (40 atoms, 80 k-points, spin-polarised): 53 s (bands at 27 k-points) and 60 s (bands at 54 k-points) on 16 vCPUs (AMD EPYC).", "PBEsol+U DFPT permittivity and Born charges with their ground state (40 atoms, 24 k-points, further k-points of its own for the field's response, spin-polarised): 2.1 min on 16 vCPUs (AMD EPYC).", "phono3py and FourPhonon, phonon Boltzmann transport with three-phonon scattering and randomly sampled four-phonon processes, after a fit of force constants to given forces (40 atoms, 126 three-phonon q-points): 21 min on 16 vCPUs (AMD EPYC).", "Together these used 24 vCPU-hours."]}}